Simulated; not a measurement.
{"formula": "In2O3", "crystal": "In2O3", "space_group": "Ia-3", "property": "how much a point defect lowers the lattice thermal conductivity", "of": {"defect": "C on O's site", "site": "48e (0.0954, 0.1402, 0.6321)", "charge": -1, "unpaired_electrons": 1, "guest's_distance_from_that_site_in_r²SCAN_Å": 0.13, "masses_amu": {"C": 12.0, "O": 16.0}, "1e20_per_cm3_as_percent_of_the_atoms": 0.13}, "series": ["Defects on O's site in In2O3, at a charge of −1, as scatterers of heat", "C on O's site in In2O3, at each charge, as a scatterer of heat", "C on O's site in different crystals, at a charge of −1, as a scatterer of heat"], "method": {"programs": "VASP 6.6.1 for the forces, phono3py 4.13 for three-phonon scattering and the Boltzmann equation, FourPhonon 1.3 for four-phonon scattering, and our own scripts for the sum over the three lowest branches, isotope scattering (by Tamura's formula), relaxations, force constants and T-matrix", "steps": ["The defect's spin and starting structure were taken from a separate search of ours in VASP, among several structures.", "It was relaxed in r²SCAN in supercells of 80 and 160 sites, and from r²SCAN's structure in HSE06 and in PBEsol in 80, each at that method's own lattice constants, in a uniform background charge, with its spin held. Its distances and stretching constants are given for the large supercell in r²SCAN, and for the small one in the other two. ", "In each of those, force constants were calculated for the guest and its first neighbours, and for any far-moved or spin-bearing atoms and their neighbours, by moves of ±0.02 Å, with symmetry used for equivalent atoms. In r²SCAN's small supercell that was done for the nearest 16 atoms, out to about the second neighbours, and every method takes the outer ones' part from there. HSE06 and PBEsol take the change from the small supercell to the large one from r²SCAN. Further out, to about 9 Å, the change in the force constants comes from the defect's strain and the pure crystal's third-order constants.", "Each phonon's rate of scattering is the T-matrix's, which holds to all orders for one defect in an endless crystal (after Mingo and others, 2010). It's averaged over the defect's orientations, multiplied by the concentration, and added to the phonon's other rates. A rate that is given for a frequency is a weighted mean over the phonons within about 12% of it, each scaled to it as the fourth power (or within about 20% and as the square, for the pure crystal's). So near a sharp resonance it can be far from the rate at that very frequency. Mass and bonds interfere, so their separate parts don't add up to the whole. A resonance here is a frequency at which one scattering channel's phase shift rises through an odd multiple of π/2, where that channel scatters as strongly as it can. It may be sharp or very broad, and is counted only if the shift goes on by at least 0.1π before it falls back. The shifts are found with the crystal's spectrum smoothed over about 0.2% of its highest frequency, so a resonance that needs a sharper feature of that spectrum, such as a flat band's edge, isn't counted. In 200 tests on coarser grids of frequencies and wavevectors, 96% gave the same result within 3%. In the others the lowest resonance moved by up to 60%, or was found on only one grid.", "The pure crystal was relaxed in each method, at 0 K and with no thermal expansion. HSE06's was relaxed in r²SCAN with the hybrid's change in the forces and stress added, as found in a supercell of 80 atoms.", "Its harmonic force constants come from moving each atom by ±0.02 Å, in r²SCAN in a supercell of 160 atoms. HSE06's and PBEsol's are those, plus the method's own difference from r²SCAN in 80 atoms. Each supercell has one k-point, away from Γ, and a cutoff of 420 eV. The dipoles' long-range part has VASP's Born charges in PBEsol, and the electronic permittivity in r²SCAN from our DFT code. It's multiplied by 1.06 in HSE06 and 0.88 in PBEsol, as fitted to their distant force constants.", "Its third- and fourth-order constants were fitted to the forces in small, randomly shaken supercells, in r²SCAN and in PBEsol. HSE06 has no fit of its own. It takes r²SCAN's, with the third order multiplied by 1.03, the ratio of the two methods' cubic forces in one shaken supercell.", "The conductivity is the lattice's alone, with three-phonon, four-phonon and natural isotope scattering, and is a mean over directions unless one is named. Relaxation times were summed over a mesh of 343 wavevectors, except in the three lowest branches, which our own script summed over 6,000 distinct ones that crowd towards Γ. There the three- and four-phonon rates are interpolated, with the three-phonon ones near Γ calculated on meshes two and four times as fine. For longer waves than were calculated, both are taken to fall as the square of the frequency. What the full solution of the Boltzmann equation adds to the relaxation times' result was taken from a mesh of 125 wavevectors, and the tunnelling between branches was added."], "known_error": "This method missed our pass mark against measurements at 300 K. For 11 impurities that give few free carriers, r²SCAN's added thermal resistivity is typically off by a factor of 1.6, either way, where the mark was 1.5. The worst three are off by 2.5 to 3, and the conductivity itself typically by 22%. Of 21 pairs of their samples that differ clearly, 15 are in the right order. A twelfth impurity gave no result. No oxide is in that check. It's much worse for dopants that give free carriers. For five in Si, 3C-SiC and GaN, the measured added resistivity is typically four times r²SCAN's, and can be far more, probably because the carriers' own scattering is left out. So these values aren't those of a crystal with that many free carriers. The change in the force constants is cut off beyond the nearest atoms, in every method alike. Against r²SCAN's own forces for a frozen sound wave, on ten dopants, that put the bonds' part of the scattering off by about 10% in the middle of the acoustic band, and by a typical factor of 1.5 (2.7 at worst) at the lowest frequencies tested, either way. Against published calculations of 12 defects, r²SCAN's added resistivity is within 40% for nine. For three shallow dopants it's about two to four times smaller than theirs, which we haven't explained."}, "results": {"r²SCAN": {"mean_conductivity_at_300_K_without_free_carriers_W_per_m_K": {"pure": 12.9, "1e17 per cm³": 12.9, "1e18 per cm³": 12.9, "1e19 per cm³": 12.7, "1e20 per cm³": 11.6, "1e21 per cm³": 7.68}, "defects_per_cm3_that_lower_it_by": {"a tenth": 9.9e+19, "half": "over 1e21"}, "with_1e20_defects_per_cm3": {"fall_at_300_K_percent": 10, "added_thermal_resistivity_at_300_K_m_K_per_kW": 8.7, "conductivity_at_300_K_with_part_of_the_scattering_W_per_m_K": {"the change of mass alone": 12.9, "the change of the bonds alone": 11.6}, "other_conductivities_W_per_m_K": {"at 200 K": {"pure": 22.4, "with_defects": 18.7}, "at 400 K": {"pure": 9.29, "with_defects": 8.63}, "at 600 K": {"pure": 6.12, "with_defects": 5.85}, "with boundaries that limit free paths to 20 nm, at 300 K": {"pure": 3.85, "with_defects": 3.59}, "with boundaries that limit free paths to 100 nm, at 300 K": {"pure": 6.41, "with_defects": 5.78}, "with boundaries that limit free paths to 1000 nm, at 300 K": {"pure": 10.1, "with_defects": 9.03}}, "below_which_half_of_the_heat_is_carried_by_relaxation_times_at_300_K": {"frequency_THz": {"pure": 1.6}, "free_path_nm": {"pure": 140}}, "mean_scattering_rates_of_phonons_at_300_K_per_ns": {"0.5 THz": {"by_the_defects": 0.029, "by_their_mass_alone": 1.9e-05, "by_their_bonds_alone": 0.029, "in_the_pure_crystal": 4.0}, "1 THz": {"by_the_defects": 0.47, "by_their_mass_alone": 0.00028, "by_their_bonds_alone": 0.47, "in_the_pure_crystal": 14}, "1.5 THz": {"by_the_defects": 2.6, "by_their_mass_alone": 0.0014, "by_their_bonds_alone": 2.7, "in_the_pure_crystal": 30}, "2 THz": {"by_the_defects": 10, "by_their_mass_alone": 0.0041, "by_their_bonds_alone": 10, "in_the_pure_crystal": 52}, "3 THz": {"by_the_defects": 38, "by_their_mass_alone": 0.015, "by_their_bonds_alone": 39, "in_the_pure_crystal": 110}, "4 THz": {"by_the_defects": 40, "by_their_mass_alone": 0.018, "by_their_bonds_alone": 41, "in_the_pure_crystal": 190}}}, "lowest_resonance": "none up to 4.8 THz, below which over 90% of the pure crystal's heat is carried", "the_guest's_neighbours": [{"to": "1 In", "distance_Å": 2.12, "stretching_constant_eV_per_Å2": 11.2}, {"to": "1 In", "distance_Å": 2.16, "stretching_constant_eV_per_Å2": 9.3}, {"to": "1 In", "distance_Å": 2.17, "stretching_constant_eV_per_Å2": 8.7}, {"to": "1 In", "distance_Å": 2.37, "stretching_constant_eV_per_Å2": 2.1}], "O's_neighbours_in_the_pure_crystal": [{"to": "1 In", "distance_Å": 2.14, "stretching_constant_eV_per_Å2": 6.1}, {"to": "1 In", "distance_Å": 2.19, "stretching_constant_eV_per_Å2": 4.3}, {"to": "1 In", "distance_Å": 2.21, "stretching_constant_eV_per_Å2": 3.6}, {"to": "1 In", "distance_Å": 2.23, "stretching_constant_eV_per_Å2": 3.3}], "principal_stiffnesses_against_moving_that_atom_alone_eV_per_Å2": {"C": [8.1, 12.9, 21.9], "O in the pure crystal": [8.9, 9.8, 16.5]}}, "HSE06": {"mean_conductivity_at_300_K_without_free_carriers_W_per_m_K": {"pure": 12.3, "1e17 per cm³": 12.3, "1e18 per cm³": 12.3, "1e19 per cm³": 12.1, "1e20 per cm³": 11.1, "1e21 per cm³": 7.51}, "defects_per_cm3_that_lower_it_by": {"a tenth": 1.1e+20, "half": "over 1e21"}, "with_1e20_defects_per_cm3": {"fall_at_300_K_percent": 9.5, "added_thermal_resistivity_at_300_K_m_K_per_kW": 8.5, "conductivity_at_300_K_with_part_of_the_scattering_W_per_m_K": {"the change of mass alone": 12.3, "the change of the bonds alone": 11.1}, "other_conductivities_W_per_m_K": {"at 200 K": {"pure": 21.1, "with_defects": 17.8}, "at 400 K": {"pure": 8.93, "with_defects": 8.33}, "at 600 K": {"pure": 5.99, "with_defects": 5.74}, "with boundaries that limit free paths to 20 nm, at 300 K": {"pure": 3.85, "with_defects": 3.59}, "with boundaries that limit free paths to 100 nm, at 300 K": {"pure": 6.29, "with_defects": 5.7}, "with boundaries that limit free paths to 1000 nm, at 300 K": {"pure": 9.77, "with_defects": 8.76}}, "below_which_half_of_the_heat_is_carried_by_relaxation_times_at_300_K": {"frequency_THz": {"pure": 1.6}, "free_path_nm": {"pure": 130}}, "mean_scattering_rates_of_phonons_at_300_K_per_ns": {"0.5 THz": {"by_the_defects": 0.027, "by_their_mass_alone": 1.7e-05, "by_their_bonds_alone": 0.027, "in_the_pure_crystal": 4.2}, "1 THz": {"by_the_defects": 0.44, "by_their_mass_alone": 0.00026, "by_their_bonds_alone": 0.44, "in_the_pure_crystal": 14}, "1.5 THz": {"by_the_defects": 2.4, "by_their_mass_alone": 0.0013, "by_their_bonds_alone": 2.4, "in_the_pure_crystal": 32}, "2 THz": {"by_the_defects": 8.9, "by_their_mass_alone": 0.0038, "by_their_bonds_alone": 9.0, "in_the_pure_crystal": 55}, "3 THz": {"by_the_defects": 42, "by_their_mass_alone": 0.014, "by_their_bonds_alone": 42, "in_the_pure_crystal": 120}, "4 THz": {"by_the_defects": 43, "by_their_mass_alone": 0.017, "by_their_bonds_alone": 44, "in_the_pure_crystal": 210}}}, "lowest_resonance": "none up to 4.8 THz, below which over 90% of the pure crystal's heat is carried", "the_guest's_neighbours": [{"to": "1 In", "distance_Å": 2.12, "stretching_constant_eV_per_Å2": 11.3}, {"to": "1 In", "distance_Å": 2.16, "stretching_constant_eV_per_Å2": 9.7}, {"to": "1 In", "distance_Å": 2.16, "stretching_constant_eV_per_Å2": 9.0}, {"to": "1 In", "distance_Å": 2.36, "stretching_constant_eV_per_Å2": 2.2}], "O's_neighbours_in_the_pure_crystal": [{"to": "1 In", "distance_Å": 2.13, "stretching_constant_eV_per_Å2": 5.9}, {"to": "1 In", "distance_Å": 2.18, "stretching_constant_eV_per_Å2": 4.2}, {"to": "1 In", "distance_Å": 2.21, "stretching_constant_eV_per_Å2": 3.4}, {"to": "1 In", "distance_Å": 2.22, "stretching_constant_eV_per_Å2": 3.3}], "principal_stiffnesses_against_moving_that_atom_alone_eV_per_Å2": {"C": [8.3, 13.5, 22.6], "O in the pure crystal": [9.1, 10.1, 16.7]}}, "PBEsol": {"mean_conductivity_at_300_K_without_free_carriers_W_per_m_K": {"pure": 12.2, "1e17 per cm³": 12.2, "1e18 per cm³": 12.2, "1e19 per cm³": 12.0, "1e20 per cm³": 10.9, "1e21 per cm³": 7.08}, "defects_per_cm3_that_lower_it_by": {"a tenth": 8.9e+19, "half": "over 1e21"}, "with_1e20_defects_per_cm3": {"fall_at_300_K_percent": 11, "added_thermal_resistivity_at_300_K_m_K_per_kW": 10, "conductivity_at_300_K_with_part_of_the_scattering_W_per_m_K": {"the change of mass alone": 12.2, "the change of the bonds alone": 10.9}, "other_conductivities_W_per_m_K": {"at 200 K": {"pure": 21.1, "with_defects": 17.4}, "at 400 K": {"pure": 8.81, "with_defects": 8.12}, "at 600 K": {"pure": 5.85, "with_defects": 5.57}, "with boundaries that limit free paths to 20 nm, at 300 K": {"pure": 3.67, "with_defects": 3.4}, "with boundaries that limit free paths to 100 nm, at 300 K": {"pure": 6.1, "with_defects": 5.46}, "with boundaries that limit free paths to 1000 nm, at 300 K": {"pure": 9.62, "with_defects": 8.47}}, "below_which_half_of_the_heat_is_carried_by_relaxation_times_at_300_K": {"frequency_THz": {"pure": 1.5}, "free_path_nm": {"pure": 130}}, "mean_scattering_rates_of_phonons_at_300_K_per_ns": {"0.5 THz": {"by_the_defects": 0.037, "by_their_mass_alone": 2e-05, "by_their_bonds_alone": 0.037, "in_the_pure_crystal": 4.2}, "1 THz": {"by_the_defects": 0.62, "by_their_mass_alone": 0.00031, "by_their_bonds_alone": 0.62, "in_the_pure_crystal": 14}, "1.5 THz": {"by_the_defects": 3.6, "by_their_mass_alone": 0.0015, "by_their_bonds_alone": 3.6, "in_the_pure_crystal": 31}, "2 THz": {"by_the_defects": 15, "by_their_mass_alone": 0.0046, "by_their_bonds_alone": 15, "in_the_pure_crystal": 56}, "3 THz": {"by_the_defects": 39, "by_their_mass_alone": 0.015, "by_their_bonds_alone": 39, "in_the_pure_crystal": 120}, "4 THz": {"by_the_defects": 39, "by_their_mass_alone": 0.018, "by_their_bonds_alone": 39, "in_the_pure_crystal": 190}}}, "lowest_resonance": "none up to 4.6 THz, below which over 90% of the pure crystal's heat is carried", "the_guest's_neighbours": [{"to": "1 In", "distance_Å": 2.12, "stretching_constant_eV_per_Å2": 10.4}, {"to": "1 In", "distance_Å": 2.16, "stretching_constant_eV_per_Å2": 9.1}, {"to": "1 In", "distance_Å": 2.17, "stretching_constant_eV_per_Å2": 8.1}, {"to": "1 In", "distance_Å": 2.33, "stretching_constant_eV_per_Å2": 2.6}], "O's_neighbours_in_the_pure_crystal": [{"to": "1 In", "distance_Å": 2.14, "stretching_constant_eV_per_Å2": 5.8}, {"to": "1 In", "distance_Å": 2.19, "stretching_constant_eV_per_Å2": 4.2}, {"to": "1 In", "distance_Å": 2.21, "stretching_constant_eV_per_Å2": 3.5}, {"to": "1 In", "distance_Å": 2.23, "stretching_constant_eV_per_Å2": 3.3}], "principal_stiffnesses_against_moving_that_atom_alone_eV_per_Å2": {"C": [7.5, 12.1, 20.4], "O in the pure crystal": [8.4, 9.3, 15.6]}}}, "agreement": "At 300 K, 1e20 of these defects per cm³ lower the mean conductivity by 10% in r²SCAN, 9.5% in HSE06 and 11% in PBEsol. So the methods agree closely on the added resistivity, whose largest value is 1.19 times the smallest. Beside that of the O that it replaces, the guest's mean stiffness is 22% higher in r²SCAN, 23% higher in HSE06 and 20% higher in PBEsol. In every method the change of the bonds alone scatters more than that of mass. None of them has a resonance in the range that was searched.", "structure": {"host": {"cell_in_Å": {"r²SCAN": {"a": 10.176}, "HSE06": {"a": 10.151}, "PBEsol": {"a": 10.17}}, "sites_in_r²SCAN": [["In", "8a", 0.0, 0.0, 0.0], ["In", "24d", 0.2838, 0.0, 0.25], ["O", "48e", 0.0954, 0.1402, 0.6321]], "starting_structure": "a measured one from the Crystallography Open Database"}, "the_guest's_place_in_r²SCAN_as_fractions_of_the_cell": [0.09, 0.151, 0.626], "nearby_atoms_in_r²SCAN_in_Å_from_the_guest_with_x_along_a_and_y_in_the_plane_of_a_and_b": [["C", 0.0, 0.0, 0.0], ["In", -0.92, 1.03, 1.61], ["In", 1.6, 0.69, -1.28], ["In", -0.93, -1.5, -1.27], ["In", 1.28, -1.53, 1.28], ["O", 0.39, -0.56, -2.87], ["O", -1.95, 2.2, 0.03], ["O", 2.89, -0.6, 0.2], ["O", 0.54, -0.23, 2.91], ["O", 0.53, -2.92, -0.28], ["O", 0.51, 2.26, -2.32], ["O", -2.4, -0.16, -2.32], ["O", -2.3, -0.58, 2.44], ["O", -2.3, -2.56, 0.16], ["O", 2.78, 2.22, -0.33], ["O", 0.44, 2.61, 2.42]]}, "notes": {"on all the methods": ["These values are for this defect alone, spread at random, with no clusters or precipitates. The higher concentrations may be far more than the crystal can dissolve.", "A charged defect comes with free carriers or with other defects that balance its charge, and their own scattering is left out, as is any heat that carriers conduct. For a shallow dopant, the free carriers can scatter more than the dopant does.", "The charge's pull on the ions is included only within the supercell. In 16 tests in r²SCAN, carrying it on to 11 Å by Coulomb's law typically raised the added resistivity by about 10% (from −4 to +21%), so it's probably a little low here, unless other charges screen that pull. The rates at the lowest frequencies typically rose by half, and at most nearly threefold, while some others fell. In 56 more tests it moved the lowest resonance by over 10% in about a tenth, and at most by a factor of two.", "Scattering by the defect's spin, or by its hopping between equivalent distortions, is left out.", "Spin–orbit coupling is left out.", "In r²SCAN, the added resistivity at 1e20 per cm³ changes by 3% without the finest mesh of wavevectors, by relaxation times, and by 19% if the second neighbours' own force constants come from the strain alone. So the change in the bonds reaches far, and some of it probably lies beyond the atoms that were moved.", "The pure crystal's own force constants and scattering rates were calculated once beforehand, in 3,267 core-hours, which the runs below leave out.", "VASP prints its BRMIX warning once in a charged cell's first, rough run, since that starts from neutral atoms' density. That one is harmless."]}, "run_times": ["r²SCAN relaxation in VASP, 2 runs (80 to 160 atoms): 1,064 to 4,452 s each on 32 vCPUs (AMD EPYC, Intel Xeon).", "r²SCAN force constants in VASP, 13 runs (80 to 160 atoms): 1,377 to 13,583 s each on 32 vCPUs (AMD EPYC, Intel Xeon).", "the change in the force constants, and the supercell's stability, 4 runs: 2 to 3 s each on 4 vCPUs (AMD EPYC, Intel Xeon).", "the T-matrix, and the Boltzmann equation in phono3py, 3 runs: 302 to 336 s each on 16 vCPUs (AMD EPYC, Intel Xeon).", "the scattering's phase shifts, for any resonances, 3 runs: 90 to 100 s each on 16 vCPUs (AMD EPYC, Intel Xeon).", "HSE06 relaxation in VASP (80 atoms): 2,436 s on 32 vCPUs (AMD EPYC).", "HSE06 single point, with the orbitals' phases, in VASP (80 atoms): 754 s on 32 vCPUs (AMD EPYC).", "HSE06 force constants in VASP, 5 runs (80 atoms): 3,892 to 12,783 s each on 32 vCPUs (AMD EPYC, Intel Xeon).", "PBEsol relaxation in VASP (80 atoms): 532 s on 16 vCPUs (AMD EPYC).", "PBEsol force constants in VASP, 2 runs (80 atoms): 1,893 to 2,538 s each on 16 vCPUs (AMD EPYC, Intel Xeon)."]}